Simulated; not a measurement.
{"formula": "YCd4O(BO3)3", "space_group": "Cm", "property": "relaxed structure and ground state", "method": {"name": "rVV10", "program": "VASP 6.6.1", "in_general": "The crystal is relaxed with density functional theory in VASP, a plane-wave PAW code, using rVV10, a nonlocal van der Waals functional, with spin. DFT starts from a learned potential's guess (PET-MAD or PET-OMat) where that lies near the starting structure, and from the starting structure too where the guess goes far. A few collinear magnetic orders are tried wherever a moment survives, and the relaxation keeps the starting symmetry unless such an order lowers it. All this is at 0 K, for perfectly ordered crystals, without zero-point energy, spin–orbit coupling or a Hubbard U. VASP gives the energies, forces and stresses, and our own optimiser moves the atoms and the cell, with the stress corrected for the finite cutoff."}, "structure": {"cell": {"a": 8.009, "b": 15.921, "c": 3.526, "beta": 99.89}, "sites": [["Y", "2a", 0.0018, 0, -0.0037], ["Cd", "4b", 0.1409, 0.3882, 0.334], ["Cd", "4b", 0.2611, 0.1836, 0.6317], ["B", "2a", 0.3692, 0, 0.705], ["B", "4b", 0.4508, 0.3037, 0.0854], ["O", "2a", 0.1956, 0, 0.5829], ["O", "2a", 0.8252, 0, 0.4245], ["O", "4b", 0.0858, 0.141, 0.0677], ["O", "4b", 0.2898, 0.323, 0.8909], ["O", "4b", 0.4553, 0.076, 0.7658], ["O", "4b", 0.4766, 0.2327, 0.3116]], "relaxed_in": "rVV10", "starting_structure": "a measured one from the Crystallography Open Database", "before_relaxation": {"space_group": "Cm", "cell": {"a": 7.963, "b": 15.793, "c": 3.471, "beta": 100.09}, "sites": [["Y", "2a", 0, 0, 0], ["Cd", "4b", 0.1462, 0.388, 0.3361], ["Cd", "4b", 0.2625, 0.1785, 0.6401], ["B", "2a", 0.374, 0, 0.7052], ["B", "4b", 0.449, 0.302, 0.0752], ["O", "2a", 0.2026, 0, 0.5902], ["O", "2a", 0.8226, 0, 0.4242], ["O", "4b", 0.0844, 0.1422, 0.0782], ["O", "4b", 0.2881, 0.3209, 0.8862], ["O", "4b", 0.4615, 0.0763, 0.7642], ["O", "4b", 0.4723, 0.2302, 0.3012]]}}, "values": {"volume_Å3_per_atom": 12.3, "density_g_per_cm3": 5.48, "formation_energy_eV_per_atom": -2.18, "band_gap_eV": 1.86, "least_direct_gap_eV": 1.95, "magnetic_order": "none"}, "measured": ["Measured at an unlisted temperature: a = 7.963 Å, b = 15.793 Å, c = 3.471 Å and β = 100.09° (Zou et al., Journal of Materials Chemistry, 2012; COD 7208620). The relaxed volume is 3.1% larger. In the measured cell, the relaxed fractional coordinates put every atom within 0.09 Å of its measured place."], "notes_on_the_results": {"notes": ["Relaxed YCd₄O(BO₃)₃: space group Cm, 18 atoms in the primitive cell, 12.30 Å³ per atom, 5.48 g/cm³", "Neighbours: Y has 6 O at 2.24 to 2.36 Å [YO₆ octahedron, angles 77 to 103°]. Cd1 has 6 O at 2.30 to 2.37 Å [CdO₆ octahedron, angles 79 to 103°]. Cd2 has 7 O (5 at 2.31 to 2.40 and 2 at 2.71 to 2.81 Å) [1 more O at 2.97 Å]. B1 and B2 have 3 O at 1.38 to 1.40 Å. O1 has 1 B at 1.38 Å and 2 Y at 2.30 and 2.36 Å. O2 has 2 Y at 2.24 and 2.26 Å and 2 Cd at 2.30 Å. O3 has 1 B at 1.40 Å, 2 Cd at 2.33 and 2.35 Å and 1 Y at 2.35 Å. O4 and O5 have 1 B at 1.39 Å and 3 Cd at 2.31 to 2.40 Å. O6 has 1 B at 1.38 Å and 4 Cd (2 at 2.33 to 2.35 and 2 at 2.71 to 2.81 Å). The shortest Cd–B distance is 2.77 Å, Cd–Cd 3.51 Å, Y–Y 3.53 Å and Y–Cd 3.76 Å.", "Formation energy: −2.180 eV per atom, from hcp Y (space group P6_3/mmc), hcp Cd (space group P6_3/mmc), α-rhombohedral B (space group R-3m) and O₂ molecules.", "Magnetism: no moments survive from a start with parallel spins.", "Band gap (rVV10): 1.86 eV, indirect, from the zone-boundary point k = (0, 1, 0) to Γ. The least direct gap is 1.95 eV, at Γ. Here k is in the reciprocal axes of the conventional cell."]}, "run_times": {"this_calculation": ["VASP, rVV10 single point, 2 runs (18 atoms): 1.8 min (84 k-points) and 2.8 min (20 k-points, spin-polarised, light settings) on 32 vCPUs.", "The learned potential PET-OMat, finite-difference Hessian to precondition DFT's relaxation (18 atoms): 11 s on 4 vCPUs (Intel Xeon).", "VASP, rVV10 relaxation (18 atoms, 20 k-points, 5 steps): 3.9 min on 32 vCPUs (Intel Xeon).", "VASP, rVV10 single point with band energies (18 atoms, 48 k-points, bands at 132 k-points): 3.9 min on 32 vCPUs (AMD EPYC).", "Together these used 6.6 vCPU-hours."]}}